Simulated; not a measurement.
{"series": "On fluorinated α-Al₂O₃(0001), with 10.2 F per nm², a reagent hands one NMe₂ to one Al atom, and leaves with one of the surface's halogen atoms", "what_changes": "the reagent", "about": "These values are gathered from the members' own records, and the series may have further members that aren't given here. A pair of members is compared in the methods that have both. The methods disagree on it if two put it in opposite orders, each by more than any stated margin, and it's otherwise too close to tell if one is within that margin. Signs are counted likewise. A percentage is null where the mean size is within the margin. Agreement between methods doesn't show that they're right.", "quantities": [{"quantity": "the largest rise on the whole way from the reactants to the products, any desorption included, in eV", "methods_and_checks": ["A model of a step in thermal atomic layer etching. Materials and reagents are varied systematically, so this pair needn't be a known or workable etch. A star marks what is bound to the surface. Each gas is the one written molecule, though some would condense or form dimers, as those of Al and Ga do strongly. Plane-wave PAW DFT on slabs in the DFT code, with no zero-point terms. A learned potential proposed the structures, r²SCAN+rVV10 converged them, and any other method is a single point on those. This sort missed our check against the temperatures at which chlorosilanes begin to exchange Cl for F on fluoride powders, which tests only an order. Over 14 cases, the path's highest point over the free reagent in r²SCAN+rVV10 put 16 of 22 like pairs (73%) in the measured order, where the mark was 75% and chance gives 50%. No other reagent or sort of surface was tested. Si(CH₃)₄, which doesn't react, lay above SiCl₄ on 5 of the 5 fluorides that have both values, where the mark was 5 of 6. No single step's measured barrier was found. RPBE has no dispersion term, so can put a state that dispersion binds, as it does a large adsorbed molecule, far too high. The methods' agreement is therefore also counted without it. A search with twice the effort and another seed led DFT to a highest saddle or a product over 0.1 eV lower in 8 of 28 repeated cases (by up to 1.19 eV), and to another sort of outcome in 3. On bare oxides alone, it found a lower one in 4 of 7. "], "members": [{"member": "Ga(NMe₂)₃", "note": "F* + Ga(NMe₂)₃ → NMe₂* + GaF(NMe₂)₂. NMe₂ is dimethylamide. Ga goes to a terminal F of the same Al atom. The Ga–F bond is already made at the path's start, and its forming may have a barrier. In r²SCAN+rVV10 this path's own products lie 0.8 eV above the saddle. It's on the prepared surface, which can rebuild to a lower form. Its own record lists a doubt.", "r²SCAN+rVV10": 2.47, "HSE06-D3(BJ)": 2.29, "rev-vdW-DF2": 1.97, "RPBE": 1.12, "ωB97M-V": 2.46}, {"member": "Si(CH₃)₃(NMe₂)", "note": "F* + Si(CH₃)₃(NMe₂) → NMe₂* + SiF(CH₃)₃. NMe₂ is dimethylamide. Si goes to a terminal F of the same Al atom. In r²SCAN+rVV10 this path's own products lie 0.1 eV above the saddle. It's on the prepared surface, which can rebuild to a lower form. Its own record lists a doubt.", "r²SCAN+rVV10": 1.37, "HSE06-D3(BJ)": 1.23, "rev-vdW-DF2": 1.18, "RPBE": 1.4, "ωB97M-V": 1.39}], "agreement": {"margin": 0.03, "all methods but RPBE": {"on_each_member's_sign": {"agree": 2, "disagree": 0}, "on_each_pair's_order": {"agree": 1, "disagree": 0}}, "all methods": {"on_each_member's_sign": {"agree": 2, "disagree": 0}, "on_each_pair's_order": {"agree": 0, "disagree": 1}}, "HSE06-D3(BJ) against r²SCAN+rVV10": {"on_each_member's_sign": {"agree": 2, "disagree": 0}, "on_each_pair's_order": {"agree": 1, "disagree": 0}, "mean_difference": -0.16, "mean_absolute_difference_as_percent_of_the_mean_size": 8.3, "mean_absolute_difference_in_changes_between_members_as_percent_of_their_mean_size": 3.6}, "rev-vdW-DF2 against r²SCAN+rVV10": {"on_each_member's_sign": {"agree": 2, "disagree": 0}, "on_each_pair's_order": {"agree": 1, "disagree": 0}, "mean_difference": -0.345, "mean_absolute_difference_as_percent_of_the_mean_size": 18.0, "mean_absolute_difference_in_changes_between_members_as_percent_of_their_mean_size": 28.2}, "ωB97M-V against r²SCAN+rVV10": {"on_each_member's_sign": {"agree": 2, "disagree": 0}, "on_each_pair's_order": {"agree": 1, "disagree": 0}, "mean_difference": 0.005, "mean_absolute_difference_as_percent_of_the_mean_size": 0.8, "mean_absolute_difference_in_changes_between_members_as_percent_of_their_mean_size": 2.7}, "RPBE against r²SCAN+rVV10": {"on_each_member's_sign": {"agree": 2, "disagree": 0}, "on_each_pair's_order": {"agree": 0, "disagree": 1}, "mean_difference": -0.66, "mean_absolute_difference_as_percent_of_the_mean_size": 35.9, "mean_absolute_difference_in_changes_between_members_as_percent_of_their_mean_size": 125.5}}}, {"quantity": "the adsorption energy, in eV", "methods_and_checks": ["A model of a step in thermal atomic layer etching. Materials and reagents are varied systematically, so this pair needn't be a known or workable etch. A star marks what is bound to the surface. Each gas is the one written molecule, though some would condense or form dimers, as those of Al and Ga do strongly. Plane-wave PAW DFT on slabs in the DFT code, with no zero-point terms. A learned potential proposed the structures, r²SCAN+rVV10 converged them, and any other method is a single point on those. This sort missed our check against the temperatures at which chlorosilanes begin to exchange Cl for F on fluoride powders, which tests only an order. Over 14 cases, the path's highest point over the free reagent in r²SCAN+rVV10 put 16 of 22 like pairs (73%) in the measured order, where the mark was 75% and chance gives 50%. No other reagent or sort of surface was tested. Si(CH₃)₄, which doesn't react, lay above SiCl₄ on 5 of the 5 fluorides that have both values, where the mark was 5 of 6. No single step's measured barrier was found. RPBE has no dispersion term, so can put a state that dispersion binds, as it does a large adsorbed molecule, far too high. The methods' agreement is therefore also counted without it. A search with twice the effort and another seed led DFT to a highest saddle or a product over 0.1 eV lower in 8 of 28 repeated cases (by up to 1.19 eV), and to another sort of outcome in 3. On bare oxides alone, it found a lower one in 4 of 7. "], "members": [{"member": "Ga(NMe₂)₃", "note": "F* + Ga(NMe₂)₃ → NMe₂* + GaF(NMe₂)₂. NMe₂ is dimethylamide. The gas is bound as an adduct, by its Ga to the surface's F. It's on the prepared surface, which can rebuild to a lower form. Its own record lists a doubt.", "r²SCAN+rVV10": -2.39, "HSE06-D3(BJ)": -2.3, "rev-vdW-DF2": -1.91, "RPBE": -0.13, "ωB97M-V": -2.43}, {"member": "Si(CH₃)₃(NMe₂)", "note": "F* + Si(CH₃)₃(NMe₂) → NMe₂* + SiF(CH₃)₃. NMe₂ is dimethylamide. It's on the prepared surface, which can rebuild to a lower form. Its own record lists a doubt.", "r²SCAN+rVV10": -1.66, "HSE06-D3(BJ)": -1.58, "rev-vdW-DF2": -1.35, "RPBE": 0.2, "ωB97M-V": -1.71}], "agreement": {"margin": 0.03, "all methods but RPBE": {"on_each_member's_sign": {"agree": 2, "disagree": 0}, "on_each_pair's_order": {"agree": 1, "disagree": 0}}, "all methods": {"on_each_member's_sign": {"agree": 1, "disagree": 1}, "on_each_pair's_order": {"agree": 1, "disagree": 0}}, "HSE06-D3(BJ) against r²SCAN+rVV10": {"on_each_member's_sign": {"agree": 2, "disagree": 0}, "on_each_pair's_order": {"agree": 1, "disagree": 0}, "mean_difference": 0.085, "mean_absolute_difference_as_percent_of_the_mean_size": 4.2, "mean_absolute_difference_in_changes_between_members_as_percent_of_their_mean_size": 1.4}, "rev-vdW-DF2 against r²SCAN+rVV10": {"on_each_member's_sign": {"agree": 2, "disagree": 0}, "on_each_pair's_order": {"agree": 1, "disagree": 0}, "mean_difference": 0.395, "mean_absolute_difference_as_percent_of_the_mean_size": 19.5, "mean_absolute_difference_in_changes_between_members_as_percent_of_their_mean_size": 23.3}, "ωB97M-V against r²SCAN+rVV10": {"on_each_member's_sign": {"agree": 2, "disagree": 0}, "on_each_pair's_order": {"agree": 1, "disagree": 0}, "mean_difference": -0.045, "mean_absolute_difference_as_percent_of_the_mean_size": 2.2, "mean_absolute_difference_in_changes_between_members_as_percent_of_their_mean_size": 1.4}, "RPBE against r²SCAN+rVV10": {"on_each_member's_sign": {"agree": 1, "disagree": 1}, "on_each_pair's_order": {"agree": 1, "disagree": 0}, "mean_difference": 2.06, "mean_absolute_difference_as_percent_of_the_mean_size": 101.7, "mean_absolute_difference_in_changes_between_members_as_percent_of_their_mean_size": 54.8}}}, {"quantity": "the reaction energy, in eV", "methods_and_checks": ["A model of a step in thermal atomic layer etching. Materials and reagents are varied systematically, so this pair needn't be a known or workable etch. A star marks what is bound to the surface. Each gas is the one written molecule, though some would condense or form dimers, as those of Al and Ga do strongly. Plane-wave PAW DFT on slabs in the DFT code, with no zero-point terms. A learned potential proposed the structures, r²SCAN+rVV10 converged them, and any other method is a single point on those. This sort missed our check against the temperatures at which chlorosilanes begin to exchange Cl for F on fluoride powders, which tests only an order. Over 14 cases, the path's highest point over the free reagent in r²SCAN+rVV10 put 16 of 22 like pairs (73%) in the measured order, where the mark was 75% and chance gives 50%. No other reagent or sort of surface was tested. Si(CH₃)₄, which doesn't react, lay above SiCl₄ on 5 of the 5 fluorides that have both values, where the mark was 5 of 6. No single step's measured barrier was found. RPBE has no dispersion term, so can put a state that dispersion binds, as it does a large adsorbed molecule, far too high. The methods' agreement is therefore also counted without it. A search with twice the effort and another seed led DFT to a highest saddle or a product over 0.1 eV lower in 8 of 28 repeated cases (by up to 1.19 eV), and to another sort of outcome in 3. On bare oxides alone, it found a lower one in 4 of 7. "], "members": [{"member": "Ga(NMe₂)₃", "note": "F* + Ga(NMe₂)₃ → NMe₂* + GaF(NMe₂)₂. NMe₂ is dimethylamide. It's on the prepared surface, which can rebuild to a lower form. Its own record lists a doubt.", "r²SCAN+rVV10": 0.08, "HSE06-D3(BJ)": -0.01, "rev-vdW-DF2": 0.06, "RPBE": 0.17, "ωB97M-V": 0.03}, {"member": "Si(CH₃)₃(NMe₂)", "note": "F* + Si(CH₃)₃(NMe₂) → NMe₂* + SiF(CH₃)₃. NMe₂ is dimethylamide. It's on the prepared surface, which can rebuild to a lower form. Its own record lists a doubt.", "r²SCAN+rVV10": -0.3, "HSE06-D3(BJ)": -0.35, "rev-vdW-DF2": -0.27, "RPBE": -0.13, "ωB97M-V": -0.32}], "agreement": {"margin": 0.03, "all methods but RPBE": {"on_each_member's_sign": {"agree": 1, "disagree": 0, "too_close_to_tell": 1}, "on_each_pair's_order": {"agree": 1, "disagree": 0}}, "all methods": {"on_each_member's_sign": {"agree": 1, "disagree": 0, "too_close_to_tell": 1}, "on_each_pair's_order": {"agree": 1, "disagree": 0}}, "HSE06-D3(BJ) against r²SCAN+rVV10": {"on_each_member's_sign": {"agree": 1, "disagree": 0, "too_close_to_tell": 1}, "on_each_pair's_order": {"agree": 1, "disagree": 0}, "mean_difference": -0.07, "mean_absolute_difference_as_percent_of_the_mean_size": 36.8, "mean_absolute_difference_in_changes_between_members_as_percent_of_their_mean_size": 10.5}, "rev-vdW-DF2 against r²SCAN+rVV10": {"on_each_member's_sign": {"agree": 2, "disagree": 0}, "on_each_pair's_order": {"agree": 1, "disagree": 0}, "mean_difference": 0.005, "mean_absolute_difference_as_percent_of_the_mean_size": 13.2, "mean_absolute_difference_in_changes_between_members_as_percent_of_their_mean_size": 13.2}, "ωB97M-V against r²SCAN+rVV10": {"on_each_member's_sign": {"agree": 1, "disagree": 0, "too_close_to_tell": 1}, "on_each_pair's_order": {"agree": 1, "disagree": 0}, "mean_difference": -0.035, "mean_absolute_difference_as_percent_of_the_mean_size": 18.4, "mean_absolute_difference_in_changes_between_members_as_percent_of_their_mean_size": 7.9}, "RPBE against r²SCAN+rVV10": {"on_each_member's_sign": {"agree": 2, "disagree": 0}, "on_each_pair's_order": {"agree": 1, "disagree": 0}, "mean_difference": 0.13, "mean_absolute_difference_as_percent_of_the_mean_size": 68.4, "mean_absolute_difference_in_changes_between_members_as_percent_of_their_mean_size": 21.1}}}]}